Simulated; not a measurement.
{"formula": "Ba3SnTa2O9", "space_group": "P-3m1", "property": "orbital make-up of the electronic states", "method": {"name": "r²SCAN, with Löwdin's projections of the states", "program": "our DFT code", "known_error": "In our tests on 61 crystals, our DFT code and VASP agreed within 0.05 eV on a centre and 1 point on a share nine times in ten, but another choice of orbitals often changes a share by 10 to 60% of itself, and typically moves a centre by 0.1 eV, or by 0.3 for an early metal's d and 0.7 for a metal's p."}, "notes": ["Our DFT code projects the states on free atoms' orbitals, made orthogonal by Löwdin's method, and our own script averages over energy, so counts and shares are approximate.", "A shell's centre is the mean energy of the middle 80% of its filled states, over all its element's atoms, and its marks are the means around their 10% and 90% points. Its count includes its share of the bonds, so a formally empty shell has one too.", "What a shell has below the lowest energy that is counted, as in the 2s bands of N, O and F, is left out, so its count can be short.", "Energies are from the valence-band top, and states are counted down to −12 eV, or −17 for Ba 5p and Sn 5s. A shell may have gaps between its marks, so its centre is a mean and needn't be a level. Weight in a distant band can pull a mark far out, and the centre too.", "The shares of the highest filled and the lowest empty state are means over any states that are degenerate with them. Those within 0.3 eV can differ, since a flatter band nearby can outweigh that state.", "The rest of the states lies in shells that aren't named, such as most elements' outer s, or in no orbital, as between the atoms. Most metals' empty p shells aren't projected on, so their neighbours' counts and shares take in part of that weight.", "The empty d shell of Ba is projected on for the shares, and not for the counts.", "The d shell of Ba is wide enough to take in part of the neighbours' states, so its weight in the filled states can be too high.", "These states are calculated without spin–orbit coupling, which would split Ba 5p, Sn 5p and Ta 5d.", "The remaining notes are on the crystal's structure and ground state.", "The gap in r²SCAN is typically 20 to 30% too narrow, by our tests."], "structure": {"cell": {"a": 5.918, "c": 7.633}, "sites": [["Ba", "1a", 0, 0, 0], ["Ba", "2d", "1/3", "2/3", 0.3136], ["Sn", "1b", 0, 0, 0.5], ["Ta", "2d", "1/3", "2/3", 0.8376], ["O", "3e", 0.5, 0, 0], ["O", "6i", 0.1759, 0.8241, 0.704]], "relaxed_in": "r²SCAN", "starting_structure": "a calculated one from the Alexandria database"}, "values": {"filled_shells": {"Ba 5p": {"electrons_per_atom": 5.9, "centre_eV": -13.18, "lower_mark_eV": -13.6, "upper_mark_eV": -12.1}, "Sn 5s": {"electrons_per_atom": 1.7, "centre_eV": -4.45, "lower_mark_eV": -8.3, "upper_mark_eV": -0.4}, "Sn 5p": {"electrons_per_atom": 1.0, "centre_eV": -5.51, "lower_mark_eV": -6.7, "upper_mark_eV": -3.6}, "Ta 5d": {"electrons_per_atom": 2.4, "centre_eV": -5.53, "lower_mark_eV": -6.6, "upper_mark_eV": -4.1}, "O 2p": {"electrons_per_atom": 5.0, "centre_eV": -4.18, "lower_mark_eV": -6.2, "upper_mark_eV": -2.7}}, "shares_within_0.3_eV_of_the_valence_band_top_percent": {"O 2p": 47, "Sn 5s": 37, "Ta 5d": 5, "Ba 5d": 1, "the rest": 10}, "shares_within_0.3_eV_of_the_conduction_band_bottom_percent": {"Ta 5d": 60, "Ba 5d": 14, "O 2p": 14, "Sn 5p": 5, "the rest": 7}, "shares_of_the_highest_filled_state_percent": {"O 2p": 52, "Sn 5s": 37, "Ta 5d": 2, "Ba 5d": 1, "the rest": 9}, "shares_of_the_lowest_empty_state_percent": {"Ta 5d": 70, "O 2p": 12, "Ba 5d": 10, "the rest": 7}}, "ground_state": {"method": "r²SCAN", "program": "our DFT code", "energy_above_hull_meV_per_atom": 119, "magnetic_order": "none"}, "notes_on_the_results": {"notes": ["The highest energy at which Ba 5p holds most of the states is −12.49 eV, and the next band begins 4.10 eV above that."]}, "run_times": {"this_property": ["Our DFT code, r²SCAN single point with density of states, 2 runs (15 atoms, 100 k-points, 968-point k-mesh for the density of states): 17 s each on 16 vCPUs (AMD EPYC).", "Of these, the runs added for the analysis of the shells (methods run: r²SCAN) used 4.5 vCPU-minutes.", "Of these, the runs added for the analysis of the band edges (methods run: r²SCAN) used 4.5 vCPU-minutes.", "A calculation may also rest on runs that weren't added for it."]}}